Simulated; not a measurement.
{"material": "amorphous C₃₄Si₃₄H₃₂ at 2.197 g/cm³", "family": "covalent amorphous films", "design": {"base": "Si", "second": "H", "second_percent": 32, "third": "C", "third_percent": 34, "fourth": null, "fourth_percent": 0, "packing": 95}, "nominal_atomic_percent": {"C": 34.0, "H": 32.0, "Si": 34.0}, "method": "One cell of this glass, which learned potentials quenched from the melt and DFT then relaxed. One cell's values scatter about the glass's. Springs hindered gas molecules from forming while it was hot, and where there is Si they also hinder any O from bonding to C or H. The density is an input. So fast a quench leaves far more dangling bonds than a real film has, and the composition may really crystallise or unmix. VASP then calculated the cells in r²SCAN+rVV10 at one k-point, without spin. A cell counts as relaxed if no force is over 0.15 eV/Å. A learned potential proposes how the ions follow a strain or a field, and directions in which it slides are pinned. That can leave one cell's modulus a fifth too high. The moduli are Voigt's averages, an upper bound. Neighbours are counted within 0.4 Å of the sum of their covalent radii but not across four-membered rings, and their means are over the atoms other than hydrogen. The mean bond length averages each kind of bond's median, and leaves out bonds to hydrogen. The formation energy is from the elements' crystals and molecules, whose runs had their own cutoff and k-meshes, with no correction. The electrons' responses are plain r²SCAN's. The spectrum is of independent electrons on a finer mesh, with the empty bands raised by HSE06's shift. The index is at 633 nm, from ε∞ in a finite field, with that spectrum's dispersion. A defect's absorption can pull a cell's index below √ε∞.", "check_against_measurements": {"summary": "Against measurements on deposited films, at their measured densities, this method's mean error, and its root-mean-square error in a change, were: Young's modulus 15% high and 31% (9 cases, and 4 with no value); index 31% high and 76% (10 cases, and 7 with no value); dielectric constant κ 4% low and 23% (13 cases, and 1 with no value). Over amorphous materials of all sorts, they were 1% high and 2% for 50 bond lengths, and 1% high and 13% for 53 coordination numbers. The index did no better than predicting no change. No formation energy or thermal conductivity was compared.", "properties": {"Young's modulus": {"bar": "missed, with an error in a change of 31%, against a bar of 22% and 143% for predicting no change", "least_change_taken_as_resolved": "37%"}, "dielectric constant κ": {"bar": "missed, with an error in a change of 23%, against a bar of 15% and 40% for predicting no change", "least_change_taken_as_resolved": "27%"}, "mean bond length": {"bar": "missed, with an error in a change of 2.7% among films, against a bar of 2% and 22% for predicting no change", "least_change_taken_as_resolved": "4%"}, "mean coordination number": {"bar": "missed, with an error in a change of 13% (15% among films), against a bar of 10% and 69% for predicting no change", "least_change_taken_as_resolved": "17%"}}, "failed": {"refractive index": "an error in a change of 76%, against a bar of 3.5% and 18% for predicting no change"}}, "atoms_in_the_cell": {"C": 45, "H": 42, "Si": 45}, "density_g_per_cm3": 2.197, "youngs_modulus_gpa": 146.754, "mean_coordination": 3.956, "mean_bond_length_angstrom": 1.895, "formation_energy_ev_per_atom": 0.038, "pressure_gpa": -1.663, "static_dielectric_constant": 7.329, "refractive_index": 2.347, "bulk_modulus_gpa": 81.237, "shear_modulus_gpa": 61.203, "electronic_dielectric_constant": 5.044, "hse06_gap_between_levels_at_gamma_ev": 2.077, "failures": [], "structure_from_the_learned_potential": {"cubic_cell_side_angstrom": 11.176, "positions_angstrom": {"C": [[10.678, 8.794, 2.65], [4.069, 2.49, 11.083], [4.144, 0.641, 2.227], [9.949, 11.116, 0.606], [1.922, 0.072, 11.056], [2.369, 3.53, 5.975], [10.93, 3.206, 3.67], [8.453, 2.684, 0.981], [2.496, 4.962, 10.842], [1.512, 7.797, 0.319], [8.677, 9.63, 9.262], [7.319, 11.076, 1.669], [6.412, 1.148, 4.245], [4.282, 0.695, 8.859], [10.595, 0.675, 8.873], [7.578, 9.606, 4.803], [2.133, 3.12, 2.046], [4.561, 4.635, 5.307], [3.411, 2.419, 6.148], [3.244, 8.837, 9.349], [5.406, 9.476, 2.913], [8.408, 3.004, 5.24], [4.422, 4.382, 2.295], [6.392, 6.629, 3.804], [4.027, 4.535, 8.309], [7.449, 0.819, 9.773], [2.025, 2.263, 8.662], [3.934, 7.473, 9.765], [5.525, 9.795, 10.866], [1.41, 6.097, 3.119], [3.713, 7.471, 4.504], [10.185, 9.425, 6.717], [4.827, 10.347, 5.652], [5.184, 7.266, 6.806], [6.209, 2.492, 7.212], [8.072, 0.287, 6.731], [2.995, 4.616, 5.025], [0.236, 9.211, 9.592], [10.861, 4.822, 1.17], [4.41, 7.158, 1.386], [0.137, 2.657, 10.757], [2.41, 9.273, 2.608], [6.07, 9.61, 8.156], [1.008, 0.372, 2.813], [9.502, 0.323, 3.942]], "H": [[7.706, 10.077, 1.4], [10.806, 5.837, 0.772], [1.382, 3.209, 5.629], [2.727, 8.711, 8.395], [5.244, 4.926, 10.697], [5.907, 3.033, 9.652], [6.597, 7.252, 10.931], [7.846, 8.313, 2.389], [3.855, 2.049, 5.221], [9.998, 5.048, 6.25], [5.058, 2.035, 10.997], [9.217, 4.379, 10.175], [5.064, 4.059, 4.522], [2.821, 8.897, 6.645], [4.102, 4.626, 1.267], [7.331, 6.081, 3.953], [7.507, 3.221, 0.864], [1.934, 5.254, 9.944], [10.678, 1.698, 5.914], [2.712, 6.698, 7.54], [9.545, 8.389, 0.282], [1.456, 10.61, 7.488], [4.234, 10.983, 6.32], [1.096, 6.713, 8.936], [10.832, 8.691, 6.225], [10.317, 6.65, 10.264], [6.804, 6.932, 8.925], [10.75, 3.376, 8.045], [1.203, 4.905, 8.134], [7.989, 3.479, 4.343], [9.825, 8.342, 2.149], [8.682, 2.649, 2.05], [7.637, 5.405, 6.341], [0.78, 9.601, 4.903], [10.515, 8.557, 3.707], [8.671, 3.897, 7.871], [1.265, 6.857, 5.841], [9.688, 7.164, 8.172], [6.291, 2.024, 3.597], [9.831, 5.727, 3.601], [2.622, 11.011, 4.943], [6.733, 5.546, 1.335]], "Si": [[5.29, 7.924, 11.049], [9.81, 3.66, 0.154], [0.086, 10.279, 8.068], [0.093, 0.783, 10.803], [8.765, 0.296, 8.53], [4.087, 8.608, 5.941], [4.085, 4.156, 10.177], [4.6, 10.082, 9.187], [2.299, 3.973, 7.828], [4.861, 3.591, 6.866], [9.921, 2.096, 4.677], [2.207, 6.388, 4.79], [6.579, 10.248, 6.394], [2.726, 4.587, 3.095], [8.692, 4.367, 6.478], [7.701, 0.037, 3.527], [5.018, 11.064, 3.91], [6.883, 8.46, 3.515], [6.081, 1.803, 8.858], [1.23, 3.897, 0.573], [0.929, 2.179, 2.949], [6.984, 10.149, 9.684], [3.872, 2.526, 1.741], [5.535, 10.592, 1.414], [8.256, 0.926, 0.408], [1.717, 10.305, 4.027], [0.375, 7.411, 10.012], [8.969, 8.427, 7.829], [5.134, 6.393, 5.146], [3.968, 8.317, 2.839], [9.876, 9.567, 10.633], [1.842, 9.419, 10.479], [10.961, 4.955, 3.017], [3.101, 1.301, 7.552], [6.641, 7.883, 7.775], [4.051, 6.454, 8.138], [2.456, 10.998, 1.719], [7.195, 1.763, 5.928], [1.137, 7.918, 2.148], [5.581, 5.875, 2.207], [10.504, 10.738, 2.475], [0.199, 2.352, 8.89], [9.101, 10.419, 5.53], [3.022, 6.722, 0.122], [3.002, 1.353, 10.077]]}}, "structure_relaxed_by_dft": {"cubic_cell_side_angstrom": 11.176, "positions_angstrom": {"C": [[10.664, 8.787, 2.656], [4.092, 2.489, 11.087], [4.14, 0.641, 2.235], [9.95, 11.103, 0.611], [1.92, 0.072, 11.056], [2.348, 3.533, 5.977], [10.921, 3.194, 3.654], [8.439, 2.676, 0.983], [2.499, 4.955, 10.852], [1.509, 7.799, 0.317], [8.672, 9.623, 9.257], [7.317, 11.071, 1.673], [6.401, 1.16, 4.248], [4.292, 0.7, 8.867], [10.611, 0.662, 8.875], [7.572, 9.609, 4.797], [2.13, 3.115, 2.045], [4.555, 4.627, 5.313], [3.396, 2.405, 6.129], [3.228, 8.831, 9.345], [5.4, 9.469, 2.913], [8.404, 3.009, 5.238], [4.421, 4.383, 2.305], [6.398, 6.628, 3.806], [4.025, 4.536, 8.315], [7.457, 0.813, 9.789], [2.034, 2.268, 8.672], [3.934, 7.465, 9.762], [5.522, 9.79, 10.858], [1.403, 6.102, 3.126], [3.721, 7.466, 4.508], [10.189, 9.421, 6.719], [4.825, 10.355, 5.651], [5.187, 7.267, 6.813], [6.242, 2.52, 7.234], [8.078, 0.28, 6.732], [2.981, 4.62, 5.037], [0.23, 9.199, 9.585], [10.855, 4.824, 1.166], [4.411, 7.155, 1.39], [0.129, 2.657, 10.751], [2.405, 9.265, 2.61], [6.067, 9.616, 8.142], [1.008, 0.363, 2.819], [9.506, 0.324, 3.948]], "H": [[7.705, 10.067, 1.409], [10.802, 5.843, 0.776], [1.368, 3.204, 5.615], [2.693, 8.695, 8.4], [5.252, 4.946, 10.71], [5.965, 3.061, 9.702], [6.619, 7.252, 10.945], [7.849, 8.314, 2.374], [3.861, 2.024, 5.215], [9.99, 5.118, 6.145], [5.071, 2.005, 11.008], [9.189, 4.374, 10.172], [5.067, 4.042, 4.535], [2.808, 8.91, 6.634], [4.1, 4.617, 1.276], [7.339, 6.078, 3.952], [7.484, 3.203, 0.84], [1.935, 5.256, 9.954], [10.671, 1.702, 5.937], [2.699, 6.697, 7.521], [9.56, 8.371, 0.286], [1.472, 10.57, 7.492], [4.226, 10.984, 6.322], [1.147, 6.714, 8.922], [10.827, 8.675, 6.225], [10.346, 6.61, 10.228], [6.852, 6.936, 8.935], [10.758, 3.362, 8.007], [1.195, 4.916, 8.182], [7.98, 3.462, 4.326], [9.802, 8.327, 2.167], [8.646, 2.645, 2.062], [7.617, 5.435, 6.274], [0.77, 9.576, 4.909], [10.519, 8.555, 3.722], [8.715, 4.011, 7.847], [1.265, 6.907, 5.856], [9.679, 7.155, 8.151], [6.284, 2.043, 3.601], [9.823, 5.74, 3.598], [2.618, 11.002, 4.946], [6.747, 5.552, 1.339]], "Si": [[5.3, 7.917, 11.046], [9.794, 3.661, 0.156], [0.095, 10.267, 8.061], [0.094, 0.774, 10.803], [8.773, 0.29, 8.539], [4.086, 8.61, 5.948], [4.099, 4.158, 10.181], [4.591, 10.071, 9.167], [2.288, 3.988, 7.829], [4.873, 3.597, 6.882], [9.917, 2.095, 4.688], [2.2, 6.404, 4.804], [6.581, 10.254, 6.384], [2.711, 4.592, 3.094], [8.7, 4.417, 6.429], [7.698, 0.054, 3.532], [5.005, 11.068, 3.908], [6.884, 8.451, 3.506], [6.12, 1.838, 8.881], [1.223, 3.895, 0.569], [0.921, 2.168, 2.941], [6.977, 10.154, 9.679], [3.87, 2.53, 1.745], [5.533, 10.585, 1.414], [8.26, 0.91, 0.417], [1.705, 10.295, 4.036], [0.394, 7.397, 9.993], [8.967, 8.423, 7.826], [5.142, 6.385, 5.153], [3.964, 8.313, 2.845], [9.871, 9.556, 10.632], [1.835, 9.415, 10.476], [10.956, 4.957, 3.018], [3.165, 1.367, 7.581], [6.641, 7.878, 7.792], [4.039, 6.456, 8.134], [2.447, 10.993, 1.722], [7.194, 1.776, 5.932], [1.122, 7.911, 2.151], [5.587, 5.872, 2.215], [10.496, 10.729, 2.477], [0.201, 2.349, 8.881], [9.108, 10.407, 5.52], [3.019, 6.718, 0.13], [3.007, 1.351, 10.093]]}}, "run_times": ["melt and quenches on learned NEPs in LAMMPS, and an anneal on PET-MAD-S 1.6, 6 runs (126 to 132 atoms): 7,322 to 9,594 s each on 4 vCPUs (AMD EPYC).", "r²SCAN+rVV10 relaxation in VASP, 6 runs (126 to 132 atoms): 250 to 806 s each on 16 vCPUs (AMD EPYC, Intel Xeon).", "r²SCAN response to a field in VASP, with no result: 79 s on 16 vCPUs (Intel Xeon).", "r²SCAN+rVV10 elastic constants in VASP, 6 runs (126 to 132 atoms): 609 to 1,499 s each on 16 vCPUs (AMD EPYC, Intel Xeon).", "HSE06 levels in VASP, 4 runs (126 to 132 atoms): 65 to 230 s each on 16 vCPUs (AMD EPYC).", "r²SCAN optical spectrum in VASP, 4 runs (126 to 132 atoms): 372 to 681 s each on 16 vCPUs (AMD EPYC, Intel Xeon).", "r²SCAN response to a field in VASP, 3 runs (126 to 132 atoms): 1,120 to 1,409 s each on 16 vCPUs (AMD EPYC).", "r²SCAN+rVV10 force constants in VASP, 3 runs (126 to 132 atoms): 779 to 1,076 s each on 16 vCPUs (AMD EPYC)."]}